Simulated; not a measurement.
{"material": "amorphous SiO₂/largely crystalline HfO₂ with an oxide layer of 50% Dy and 50% Ta", "family": "dipole layers between amorphous silica and largely crystalline hafnia", "design": {"dopant": "Ta", "codopant": "Dy", "share": 50}, "added_cations_1e14_per_cm2": {"Dy": 3.63, "Ta": 3.63}, "method": "Learned potentials made this structure. NEP89 quenched the two films, and PET-MAD relaxed them, and then, with every mass set to 25 u, melted the middle of the stack at 5000 K, held it at 3200 K for 4.5 ps, cooled it to 1400 K in 9 ps and then to 100 K, and relaxed it. r²SCAN in our DFT code at 500 eV (PAW, Γ point, dipole correction) then relaxed it for up to 12 steps, towards 0.12 eV/Å. Atoms tagged 0 stayed where the potentials put them, and those tagged 2 moved as one body. The undoped stacks' and crystalline oxides' values were calculated beforehand in our DFT code, with the same PAW files. A threshold shift is the vacuum step of a blank, which is the same stack with a layer of HfO₂, less this stack's. The learned potential is poor for open 4f shells, so it melted Y in place of Dy, and only the DFT relaxation tells the two apart. There Dy is trivalent, with its 4f electrons held in the core, so their levels are left out of the gap.", "check_against_measurements": "This method missed its check: for six elements, differences between mean shifts were 0.32 V off, where 0.25 was allowed and predicting no change gives 0.44. That supports a large change's direction, and not its size. The other quantities are unchecked. Measured with Dy alone, in other stacks: about −0.25 V from a 1 nm cap, of which an unknown share reached the interface (Van Elshocht et al., Journal of Vacuum Science and Technology B 27, 209, 2009).", "limits": "There is no silicon channel, gate metal or fixed charge, and the layer was put at the interface by hand. The potentials have no explicit long-range electrostatics. PET-MAD's energies favour large dipoles more than r²SCAN's do, so it probably exaggerates differences between layers. The slab's free faces can set its gap. The melt's height is fixed by an assumed volume for each oxide, which the added thickness mostly repeats.", "note": "This is one small glass. Its step scatters from glass to glass by 0.6 to 1.2 V, depending on the layer, so only the mean of many is a prediction. A state's shares are as our DFT code divides it among the atoms, and another division would give other shares.", "caution": "Some of these results are doubtful; see the notes after them.", "zero_of_the_shifts": "The blank only adds HfO₂ to HfO₂, which should shift nothing, yet its vacuum step lies 0.26 ± 0.05 V from that of the stack with no layer, for an unknown cause. So the zero of these shifts is unsure by about that much, and those from the blank were mostly more negative than the measured ones. This layer's mean shift is negative from the blank and positive from the stack with no layer, so the calculation doesn't show which way it moves a threshold.", "threshold_shift_of_all_cells_V": {"mean": -0.116, "standard_error": 0.074, "cells": 128, "mean_from_the_stack_with_no_layer": 0.149}, "r2SCAN": {"vacuum_step_hafnia_less_silica_eV": -1.106, "slab_gap_eV": 3.303, "highest_filled_state_shares": {"O": 0.94, "Si": 0.01, "Hf": 0.0, "Ta": 0.01, "Dy": 0.05}, "lowest_empty_state_shares": {"O": 0.35, "Si": 0.0, "Hf": 0.05, "Ta": 0.58, "Dy": 0.01}, "threshold_shift_V": -0.064, "largest_force_left_eV_per_angstrom": 0.936, "dopants": {"Dy": {"effective_coordination_number": 5.15, "oxygen_bond_angstrom": 2.22, "share_of_its_oxygens_on_Si": 0.14, "share_of_its_oxygens_on_Hf": 0.67}, "Ta": {"effective_coordination_number": 4.75, "oxygen_bond_angstrom": 1.934, "share_of_its_oxygens_on_Si": 0.28, "share_of_its_oxygens_on_Hf": 0.56}}, "Si_O_Si_bridges": 44, "oxygens_on_one_Si": 8, "O_O_bonds": 0}, "structure_from_the_learned_potentials": {"cell_angstrom": [10.5, 10.5, 29.0], "elements": "O O O O O Si Si O O O O O O O Si O O Si O O O Si Si Si Si O O Si O O O Si O Si O O O O O O O Si O O O Si O Si O O Si Si O O Si O Si O O Si Si O O O Si O Si O O Si O Si Hf Hf Hf Hf Hf O O O O Hf O O Hf O Hf Hf Hf O O O O Hf O Hf O O O O O O O O O O O O O O O Hf Hf O Hf O Hf O O O Hf O Hf O O O O Hf O Hf O Hf Hf Hf O O O O O O O O O Hf Ta O Ta O O O Dy Ta O Dy O O O O O Ta O O Dy O Dy O O O", "tags": "111011110011111000011110100010110000011011011000010000010010110001100001212121212122212122111222111222212211211212212212111122111111212212212211111111111111111111111111", "positions_angstrom": [[0.558, 2.744, 16.378], [2.608, 7.666, 12.506], [2.185, 4.596, 9.798], [6.349, 4.383, 5.5], [6.049, 6.57, 20.141], [0.149, 3.727, 15.116], [2.249, 4.091, 11.352], [4.214, 6.979, 10.509], [3.03, 7.819, 5.853], [0.044, 4.913, 8.231], [0.068, 0.479, 9.469], [6.58, 6.992, 11.608], [8.047, 0.69, 10.012], [6.4, 6.464, 9.004], [3.596, 8.244, 11.353], [4.617, 9.996, 6.021], [5.6, 1.878, 5.507], [1.66, 4.864, 8.287], [2.139, 3.711, 7.255], [1.588, 5.174, 12.383], [2.78, 9.346, 10.439], [5.696, 6.276, 10.44], [2.639, 9.764, 8.852], [7.954, 4.515, 5.765], [6.376, 8.363, 12.454], [3.749, 8.804, 8.202], [10.024, 2.492, 7.186], [2.183, 3.877, 5.634], [5.733, 4.701, 10.605], [4.959, 3.397, 7.58], [5.327, 9.736, 16.555], [0.64, 1.911, 12.559], [3.728, 3.622, 5.204], [8.817, 10.15, 5.901], [9.662, 0.844, 5.169], [1.021, 2.878, 5.039], [1.15, 9.013, 8.199], [7.374, 9.484, 11.684], [6.813, 9.003, 9.017], [2.187, 6.271, 7.692], [1.471, 2.656, 11.384], [5.139, 3.336, 11.222], [5.723, 0.973, 7.979], [9.253, 8.792, 9.779], [3.143, 0.842, 8.504], [6.803, 7.678, 8.052], [1.872, 5.429, 5.226], [10.202, 9.527, 8.683], [5.679, 7.827, 6.883], [6.204, 2.6, 12.112], [5.149, 3.364, 5.952], [10.038, 2.383, 5.559], [9.385, 9.998, 7.402], [8.171, 4.303, 7.38], [5.798, 0.552, 6.397], [4.628, 2.372, 10.003], [9.48, 3.697, 8.128], [8.848, 3.365, 5.019], [9.709, 1.566, 11.783], [4.233, 8.568, 6.688], [7.838, 9.577, 10.113], [9.293, 2.972, 9.57], [7.244, 10.468, 6.018], [8.555, 5.945, 5.248], [9.135, 7.288, 5.968], [3.739, 3.829, 11.919], [4.508, 1.936, 8.486], [8.223, 7.359, 7.326], [0.26, 7.228, 6.145], [1.817, 6.752, 6.181], [8.934, 8.699, 5.166], [9.477, 1.471, 10.144], [0.856, 1.344, 23.545], [4.649, 5.059, 19.815], [3.451, 3.094, 22.46], [2.003, 3.346, 17.847], [8.699, 6.594, 22.437], [3.964, 3.182, 20.357], [2.334, 4.842, 22.165], [6.256, 0.105, 20.016], [7.58, 4.845, 22.152], [7.767, 4.211, 16.638], [4.822, 3.098, 23.934], [7.264, 10.088, 23.97], [6.116, 1.342, 23.556], [2.46, 1.517, 18.843], [3.452, 6.596, 22.457], [7.462, 6.322, 18.721], [8.697, 10.094, 22.436], [2.008, 3.091, 23.981], [3.454, 5.789, 14.831], [0.872, 3.304, 19.719], [3.148, 8.791, 14.984], [6.116, 4.844, 23.554], [10.066, 3.093, 23.912], [0.86, 4.841, 23.547], [0.608, 10.371, 16.008], [5.976, 4.914, 18.152], [3.491, 3.194, 16.464], [4.861, 1.35, 21.975], [4.862, 8.344, 21.973], [7.265, 6.594, 23.968], [2.007, 6.594, 23.974], [0.696, 6.908, 19.807], [7.58, 8.343, 22.149], [10.108, 1.347, 21.955], [6.019, 3.803, 15.73], [8.471, 2.743, 20.291], [10.109, 8.348, 21.957], [3.704, 9.987, 20.399], [5.736, 1.836, 18.373], [6.118, 8.341, 23.552], [0.656, 6.8, 16.723], [7.264, 3.095, 23.97], [0.86, 8.345, 23.545], [3.456, 6.508, 20.433], [3.449, 10.097, 22.457], [4.82, 10.097, 23.928], [8.054, 2.234, 17.165], [2.006, 10.094, 23.978], [4.529, 4.901, 16.457], [8.371, 10.088, 16.729], [4.449, 1.309, 19.782], [0.843, 9.697, 19.748], [10.067, 6.595, 23.911], [4.82, 6.595, 23.933], [8.845, 10.239, 20.301], [9.676, 8.443, 19.643], [9.895, 1.166, 18.411], [0.579, 1.202, 19.925], [4.439, 8.373, 18.582], [10.339, 5.073, 19.696], [8.698, 3.094, 22.437], [7.811, 1.329, 19.17], [2.333, 1.346, 22.162], [10.109, 4.842, 21.959], [5.195, 6.996, 16.304], [2.336, 8.347, 22.164], [4.859, 4.848, 21.974], [7.416, 8.356, 18.822], [10.064, 10.1, 23.91], [7.58, 1.343, 22.159], [0.802, 5.103, 17.818], [5.742, 8.678, 20.042], [2.037, 6.376, 13.82], [0.943, 5.144, 15.16], [1.958, 10.263, 14.749], [2.265, 7.787, 17.337], [9.794, 7.792, 17.708], [4.868, 8.925, 12.128], [5.198, 1.566, 16.102], [9.462, 0.989, 16.35], [0.517, 2.99, 13.73], [2.431, 8.216, 19.601], [9.105, 1.283, 14.583], [3.383, 4.935, 18.209], [3.131, 0.929, 15.345], [6.256, 0.826, 14.528], [8.806, 6.588, 20.303], [4.075, 8.386, 16.643], [9.084, 4.096, 15.209], [0.88, 7.549, 14.784], [7.214, 8.399, 16.047], [6.849, 8.308, 13.953], [7.478, 1.16, 13.001], [8.752, 4.746, 18.467], [7.705, 6.308, 16.648], [1.306, 0.526, 13.1]]}, "structure_after_r2SCAN": {"cell_angstrom": [10.5, 10.5, 29.0], "elements": "O O O O O Si Si O O O O O O O Si O O Si O O O Si Si Si Si O O Si O O O Si O Si O O O O O O O Si O O O Si O Si O O Si Si O O Si O Si O O Si Si O O O Si O Si O O Si O Si Hf Hf Hf Hf Hf O O O O Hf O O Hf O Hf Hf Hf O O O O Hf O Hf O O O O O O O O O O O O O O O Hf Hf O Hf O Hf O O O Hf O Hf O O O O Hf O Hf O Hf Hf Hf O O O O O O O O O Hf Ta O Ta O O O Dy Ta O Dy O O O O O Ta O O Dy O Dy O O O", "tags": "111011110011111000011110100010110000011011011000010000010010110001100001212121212122212122111222111222212211211212212212111122111111212212212211111111111111111111111111", "positions_angstrom": [[-0.141, 2.853, 16.132], [2.277, 7.643, 12.144], [2.125, 4.486, 9.789], [6.349, 4.383, 5.5], [5.233, 6.578, 19.774], [-0.376, 3.889, 14.854], [2.107, 4.025, 11.359], [4.097, 7.064, 10.331], [3.03, 7.819, 5.853], [0.044, 4.913, 8.231], [0.018, 0.49, 9.458], [6.389, 6.905, 11.59], [7.967, 0.684, 9.95], [6.41, 6.478, 9.009], [3.443, 8.268, 11.228], [4.617, 9.996, 6.021], [5.6, 1.878, 5.507], [1.66, 4.864, 8.287], [2.139, 3.711, 7.255], [1.378, 5.173, 12.251], [2.745, 9.478, 10.376], [5.535, 6.291, 10.349], [2.628, 9.801, 8.785], [7.954, 4.515, 5.765], [6.215, 8.313, 12.372], [3.749, 8.804, 8.202], [10.024, 2.492, 7.186], [2.183, 3.877, 5.634], [5.405, 4.724, 10.402], [4.959, 3.397, 7.58], [5.048, 9.671, 16.168], [0.427, 1.861, 12.569], [3.728, 3.622, 5.204], [8.817, 10.15, 5.901], [9.662, 0.844, 5.169], [1.021, 2.878, 5.039], [1.15, 9.013, 8.199], [7.188, 9.429, 11.558], [6.78, 9.036, 8.933], [2.187, 6.271, 7.692], [1.394, 2.541, 11.452], [4.986, 3.369, 11.156], [5.723, 0.973, 7.979], [9.214, 8.804, 9.768], [3.115, 0.86, 8.375], [6.803, 7.678, 8.052], [1.872, 5.429, 5.226], [10.202, 9.527, 8.683], [5.679, 7.827, 6.883], [6.188, 2.801, 11.991], [5.149, 3.364, 5.952], [10.038, 2.383, 5.559], [9.385, 9.998, 7.402], [8.171, 4.303, 7.38], [5.798, 0.552, 6.397], [4.531, 2.307, 9.992], [9.48, 3.697, 8.128], [8.848, 3.365, 5.019], [9.555, 1.509, 11.741], [4.233, 8.568, 6.688], [7.782, 9.576, 10.052], [9.251, 2.968, 9.556], [7.244, 10.468, 6.018], [8.555, 5.945, 5.248], [9.135, 7.288, 5.968], [3.602, 3.78, 11.92], [4.484, 1.933, 8.456], [8.223, 7.359, 7.326], [0.26, 7.228, 6.145], [1.817, 6.752, 6.181], [8.934, 8.699, 5.166], [9.394, 1.458, 10.115], [-0.062, 1.419, 23.091], [3.805, 5.134, 19.416], [2.532, 3.169, 22.006], [1.349, 3.42, 17.51], [7.781, 6.669, 21.983], [3.114, 3.238, 19.867], [1.416, 4.918, 21.711], [5.362, 0.126, 19.71], [6.661, 4.92, 21.699], [7.175, 4.205, 16.151], [3.903, 3.173, 23.48], [6.345, 10.163, 23.516], [5.197, 1.417, 23.103], [1.718, 1.565, 18.38], [2.533, 6.671, 22.004], [6.645, 6.169, 18.366], [7.779, 10.169, 21.982], [1.09, 3.167, 23.528], [3.037, 5.638, 14.432], [0.209, 3.419, 19.409], [2.662, 8.332, 14.545], [5.198, 4.919, 23.1], [9.148, 3.169, 23.458], [-0.058, 4.916, 23.093], [-0.132, 10.292, 15.895], [5.218, 4.766, 17.889], [2.808, 3.149, 16.083], [3.942, 1.425, 21.521], [3.943, 8.419, 21.52], [6.346, 6.669, 23.514], [1.088, 6.669, 23.52], [-0.131, 7.054, 19.068], [6.662, 8.418, 21.696], [9.19, 1.422, 21.502], [5.404, 3.736, 15.374], [7.442, 2.854, 19.879], [9.19, 8.423, 21.503], [2.584, 10.248, 19.994], [5.002, 1.734, 17.921], [5.199, 8.416, 23.098], [0.068, 6.899, 16.499], [6.346, 3.17, 23.516], [-0.058, 8.42, 23.091], [2.553, 6.575, 19.968], [2.531, 10.172, 22.003], [3.902, 10.172, 23.475], [7.396, 2.327, 16.844], [1.087, 10.17, 23.524], [3.934, 4.848, 16.113], [7.745, 10.29, 16.93], [3.661, 1.353, 19.359], [-0.074, 9.77, 19.283], [9.149, 6.67, 23.458], [3.902, 6.671, 23.48], [7.854, 10.181, 19.868], [8.815, 8.533, 19.086], [9.238, 1.44, 18.248], [0.068, 1.275, 19.604], [3.738, 8.643, 18.299], [9.598, 5.132, 19.284], [7.779, 3.17, 21.983], [7.009, 1.346, 18.768], [1.414, 1.421, 21.708], [9.19, 4.917, 21.505], [4.418, 6.949, 16.222], [1.417, 8.423, 21.71], [3.94, 4.924, 21.52], [6.665, 8.241, 18.383], [9.146, 10.175, 23.457], [6.661, 1.418, 21.705], [0.084, 5.123, 17.447], [5.144, 8.676, 19.688], [1.701, 6.535, 13.608], [0.386, 5.361, 14.902], [1.21, 9.778, 14.733], [1.619, 8.037, 16.951], [8.962, 7.889, 17.049], [4.687, 8.838, 12.116], [4.467, 1.462, 15.717], [8.901, 1.076, 16.243], [0.163, 3.033, 13.614], [1.65, 8.389, 19.177], [8.483, 1.26, 14.471], [2.644, 5.015, 17.746], [2.514, 0.082, 15.745], [5.5, 0.856, 14.057], [8.04, 6.641, 19.864], [3.571, 8.569, 16.32], [8.55, 4.226, 14.766], [0.361, 7.825, 14.508], [6.875, 8.446, 15.965], [6.764, 8.338, 13.834], [7.054, 1.079, 12.82], [8.066, 4.744, 18.065], [6.9, 6.223, 16.329], [0.948, 0.457, 13.262]]}, "notes_on_the_results": {"known_limit": "Where our DFT code holds a lanthanide's 4f shell in the core, it uses pslibrary's PAW files with an added f projector. That projector was set by agreement with VASP, so a repeat in VASP isn't wholly independent. "}, "run_times": ["melt and quench of 2 cells with the learned potential PET-MAD, 64 runs (168 atoms): 2,017 to 6,355 s each on 4 vCPUs (AMD EPYC, Intel Xeon).", "r²SCAN relaxation in our DFT code, 128 runs (168 atoms): 111 to 1,017 s each on 16 vCPUs (AMD EPYC, Intel Xeon).", "HSE06 single point in our DFT code, 4 runs (168 atoms): 610 to 1,222 s each on 16 vCPUs (AMD EPYC, Intel Xeon)."]}